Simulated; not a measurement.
{"film": "amorphous In–Ga–Zn oxide (In:Ga:Zn = 4:2:3)", "defect": "one H in an oxygen vacancy", "method": "Plane-wave PAW DFT in VASP 6.6.1, with the potentials In_d, Ga_d_GW, Zn, O and H, at 450 eV, in a periodic amorphous cell of about 72 metal atoms, made self-consistent at the one k-point (¼, ¼, ¼). Each run begins with a rough one in PBEsol, which in a charged cell gives a BRMIX warning, as it starts from neutral atoms. Every run is a single point at a structure that r²SCAN relaxed in our DFT code, in a cell that a learned potential had quenched. A defect's structure is a minimum from a search about one site. It needn't be the lowest there, nor its charge the stable one. The cell has one defect for about 100 O, and a uniform background cancels any charge. Its O are matched to the perfect film's by the least movement, which also names any vacant site, and a distance from the defect is from the nearest of that site and its H. r²SCAN and LAK are meta-GGAs, and HSE06 is a screened hybrid. A hyperfine coupling, as ESR or ENDOR sees it, is between the cell's one unpaired electron and a nucleus, with the atoms at rest, scalar relativity and no spin–orbit coupling. It has an isotropic (Fermi contact) part and a dipolar one, and its principal values include both. The core's polarisation is included for O, and left out for the metals. The nuclear g-factors are 5.586 for ¹H, −0.758 for ¹⁷O, 1.231 for ¹¹⁵In, 1.344 for ⁶⁹Ga and 0.350 for ⁶⁷Zn, from PySCF's table. An atom's spin is that within its own sphere, so the atoms' spins add up to less than one, and H's small sphere holds only about 37% of a neutral H atom's. The spread is the share of the atoms over which the spin lies, by the participation ratio of their spins' sizes. The pattern's standard deviation is that in field of all the ESR lines together, resolved splittings included, from the couplings of all the cell's In, Ga and H, taken as those isotopes, over all directions, at a g of 2 and in a much greater field. It isn't one line's width, and where one nucleus gives most of it, ESR may see separate lines. In, Ga and Zn count as bonded to O within 2.65, 2.35 and 2.5 Å, and to H within 2.45, 2.2 and 2.25, and H to O within 1.3.", "film's_making": "The film is modelled by 6 cubic, periodic and stoichiometric cells of 168 atoms, with no surface and no hydrogen of their own. A learned potential cooled each from a melt, at 10 K/ps from 1,900 to 700 K, at no pressure. 2 more of this film's cells were dropped for beginning to crystallise. r²SCAN relaxed the cells to zero pressure, though a cube keeps a shear stress of about 1 GPa, and aged them: it put a vacancy (neutral, and +2) or a proton at each O, or a hydride beside each metal atom, relaxed, undid that and relaxed again, and kept any form that was over 0.04 eV lower with no O–O or metal–metal bond. A wider search can still find lower ones. A sputtered or ALD film isn't made so, and its structure may differ.", "known_errors": "Such a form is almost never the stable one, and many sites have none. Of about 2,100, 99% lay over the mean of the two neighbouring charges in HSE06, and a neutral H atom by 1.7 to 3.2 eV. In eight small radicals in r²SCAN, each element's largest principal values were on average within 3% of those of PySCF with all electrons. In another, whose spin lies in a p orbital of O, r²SCAN's isotropic part there was 50% too large, and HSE06's 4%. At a Zn with spin in its d shell, the core's term that is left out can exceed the isotropic coupling. In six defects' cells in r²SCAN, four k-points moved the largest isotropic coupling by at most 3%, though in three the gap closed, so a larger cell, which wasn't tried, might not hold the electron so. LAK's and HSE06's values are at r²SCAN's structure, and would differ at their own. No second code has repeated a film.", "lab_check": "Against the largest principal values at ten nuclei, of interstitial Zn in ZnSe, H in CaF₂, muonium in MgO and the radicals ZnH, GaO and InO, HSE06's median miss was 5%, with eight within 30%, which passes our bars of 15% and three quarters. r²SCAN's was 5%, and LAK's 6%. But the only Ga and In among them, in GaO and InO, were 46 and 68% too small in HSE06, 30 and 44% in r²SCAN, and 10 and 12% in LAK. We found no measured coupling of a vacancy, or in a film.", "series": "Hyperfine couplings: single H atoms in oxygen vacancies in amorphous In–Ga–Zn oxide (In:Ga:Zn = 4:2:3)", "cell": {"name": "cell 6, site 152", "atoms_with_no_defect": "In32 Ga16 Zn24 O96", "side_Å": 13.03, "film's_density_g/cm³": 6.04}, "charge": "0", "hydrogen_is": "H on metal", "metals_about_the_vacant_site_in_the_perfect_film": "In3Zn", "atoms_within_4_Å_of_the_defect_or_described_below,_by_their_numbers_in_this_cell,_xyz_in_Å": "the vacant site: -0.16 0.95 0.87; H 167: 0.00 0.00 0.00; Zn 59: -1.23 -0.48 -0.85; In 17: -0.60 2.75 0.64; In 26: 1.94 -0.27 0.90; In 1: -0.66 0.33 3.35; O 77: 0.84 -0.76 2.57; O 72: -2.42 0.67 2.24; O 140: 1.77 -2.39 0.19; O 110: 2.87 0.20 -0.81; O 98: -1.10 0.34 -2.80; O 122: -0.91 -2.39 -1.72; O 127: 2.66 1.97 1.70; O 76: 0.87 3.88 1.63; Ga 45: 0.79 -2.95 -1.23; O 152: -2.31 3.37 1.67; O 141: -3.02 -0.83 -1.28; O 156: 0.08 2.07 4.15; O 99: -0.79 3.64 -1.28; Zn 58: 1.74 2.71 3.41; In 24: 2.58 1.60 -2.28; Ga 47: 2.57 3.60 0.78; O 145: 2.34 3.23 -1.00; O 139: -2.83 -2.19 1.61; Ga 42: -3.31 2.30 2.82; In 4: -2.98 5.32 1.60; In 25: 0.58 5.65 2.72", "about_this_form": ["A wider search in r²SCAN has since found a lower form at this site and charge.", "In r²SCAN this form's highest filled level lies over the conduction edge or within 0.3 eV of it, so in a larger cell the band may take its electrons."], "electrons": "one more than O²⁻, OH⁻, H⁻ and H₂ need", "spin's_spread": {"r²SCAN": 0.026, "LAK": 0.026, "HSE06": 0.022}, "atom_with_the_most_spin_in_its_sphere": {"r²SCAN": "In 17", "LAK": "In 17", "HSE06": "In 17"}, "nuclei,_which_are_any_H_and_the_atoms_with_the_most_spin_or_contact_density": [{"nucleus": "¹H of atom 167", "neighbours_(and_how_many_O_each_metal_has)": "Zn at 1.57 Å (3 O), In at 2.16 Å (5 O); nearest O at 2.81 and 2.98 Å", "spin_in_s,_p_and_d": {"r²SCAN": "0.023 0.001 0.000", "LAK": "0.025 0.001 0.000", "HSE06": "0.022 0.001 0.000"}, "isotropic_coupling_MHz": {"r²SCAN": 94, "LAK": 99, "HSE06": 86}, "principal_values_MHz": {"r²SCAN": [89, 90, 101], "LAK": [95, 96, 107], "HSE06": [81, 82, 94]}}, {"nucleus": "¹¹⁵In of atom 17", "neighbours": "O at 2.09, 2.10 and 2.13 Å; nearest metal Ga at 3.29 Å", "from_the_defect_Å": 1.86, "in_the_perfect_film": "O at 2.03, 2.04, 2.05 and 2.07 Å; nearest metal Ga at 3.26 Å", "moved_from_there_Å": 0.19, "spin_in_s,_p_and_d": {"r²SCAN": "0.206 0.094 -0.006", "LAK": "0.218 0.100 -0.011", "HSE06": "0.238 0.091 -0.001"}, "isotropic_coupling_MHz": {"r²SCAN": 6630, "LAK": 7033, "HSE06": 6876}, "principal_values_MHz": {"r²SCAN": [6538, 6539, 6812], "LAK": [6930, 6932, 7237], "HSE06": [6779, 6782, 7067]}}, {"nucleus": "¹⁷O of atom 99", "neighbours_(and_how_many_O_each_metal_has)": "Zn at 2.05 Å (4 O), Zn at 2.10 Å (4 O), In at 2.13 Å (3 O), In at 2.16 Å (5 O)", "from_the_defect_Å": 3.5, "in_the_perfect_film": "Zn at 2.02 Å (4 O), In at 2.07 Å (4 O), Zn at 2.13 Å (4 O), In at 2.14 Å (5 O)", "moved_from_there_Å": 0.09, "spin_in_s,_p_and_d": {"r²SCAN": "0.006 0.055 0.000", "LAK": "0.006 0.061 0.000", "HSE06": "0.007 0.055 0.000"}, "isotropic_coupling_MHz": {"r²SCAN": -56.3, "LAK": -57.9, "HSE06": -60.0}, "principal_values_MHz": {"r²SCAN": [-45.2, -45.7, -78.0], "LAK": [-46.8, -47.5, -79.5], "HSE06": [-48.5, -49.1, -82.3]}}, {"nucleus": "¹⁷O of atom 76", "neighbours_(and_how_many_O_each_metal_has)": "Ga at 1.93 Å (4 O), In at 2.10 Å (3 O), In at 2.10 Å (5 O), Zn at 2.30 Å (5 O)", "from_the_defect_Å": 3.19, "in_the_perfect_film": "Ga at 1.92 Å (4 O), In at 2.03 Å (4 O), In at 2.11 Å (5 O), Zn at 2.38 Å (5 O)", "moved_from_there_Å": 0.07, "spin_in_s,_p_and_d": {"r²SCAN": "0.007 0.049 0.000", "LAK": "0.006 0.051 0.000", "HSE06": "0.008 0.049 0.000"}, "isotropic_coupling_MHz": {"r²SCAN": -60.8, "LAK": -59.7, "HSE06": -65.1}, "principal_values_MHz": {"r²SCAN": [-50.9, -51.0, -80.7], "LAK": [-50.0, -50.3, -78.8], "HSE06": [-54.8, -55.0, -85.6]}}, {"nucleus": "⁶⁷Zn of atom 59", "neighbours": "O at 1.88, 2.12 and 2.12 Å; H at 1.57 Å; nearest metal In at 2.83 Å", "from_the_defect_Å": 1.57, "in_the_perfect_film": "O at 1.87, 1.96, 1.97 and 2.35 Å; nearest metal In at 3.12 Å", "moved_from_there_Å": 0.54, "spin_in_s,_p_and_d": {"r²SCAN": "0.012 0.008 0.007", "LAK": "0.012 0.008 0.008", "HSE06": "0.011 0.008 0.006"}, "isotropic_coupling_MHz": {"r²SCAN": 54.9, "LAK": 52.1, "HSE06": 49.0}, "principal_values_MHz": {"r²SCAN": [51.9, 53.4, 59.4], "LAK": [48.9, 50.4, 56.8], "HSE06": [46.3, 47.5, 53.2]}}, {"nucleus": "¹¹⁵In of atom 4", "neighbours": "O at 2.06, 2.07, 2.11, 2.11 and 2.45 Å; nearest metal Zn at 3.19 Å", "from_the_defect_Å": 5.25, "in_the_perfect_film": "O at 2.09, 2.10, 2.10, 2.11 and 2.25 Å; nearest metal Zn at 3.18 Å", "moved_from_there_Å": 0.07, "spin_in_s,_p_and_d": {"r²SCAN": "0.006 0.002 0.000", "LAK": "0.006 0.003 0.000", "HSE06": "0.006 0.002 0.000"}, "isotropic_coupling_MHz": {"r²SCAN": 195, "LAK": 154, "HSE06": 174}, "principal_values_MHz": {"r²SCAN": [192, 192, 201], "LAK": [151, 152, 160], "HSE06": [170, 171, 180]}}, {"nucleus": "¹¹⁵In of atom 25", "neighbours": "O at 2.08, 2.08, 2.10, 2.18 and 2.26 Å; nearest metal Ga at 3.13 Å", "from_the_defect_Å": 5.1, "in_the_perfect_film": "O at 2.06, 2.08, 2.11, 2.16 and 2.23 Å; nearest metal Ga at 3.03 Å", "moved_from_there_Å": 0.07, "spin_in_s,_p_and_d": {"r²SCAN": "0.005 0.002 0.000", "LAK": "0.004 0.002 0.000", "HSE06": "0.005 0.002 0.000"}, "isotropic_coupling_MHz": {"r²SCAN": 149, "LAK": 119, "HSE06": 135}, "principal_values_MHz": {"r²SCAN": [146, 146, 155], "LAK": [115, 116, 125], "HSE06": [131, 132, 141]}}], "ESR_pattern's_standard_deviation_mT": {"whole": {"r²SCAN": 680.9, "LAK": 722.1, "HSE06": 706.0}, "without_the_nucleus_that_adds_most": {"r²SCAN": 26.4, "LAK": 20.7, "HSE06": 23.3}}, "run_times": ["r²SCAN single point with spin, and hyperfine couplings, in VASP (168 atoms): 3,109 s on 16 vCPUs (AMD EPYC).", "LAK single point with spin, and hyperfine couplings, in VASP (168 atoms): 2,181 s on 16 vCPUs (AMD EPYC).", "HSE06 single point with spin, and hyperfine couplings, in VASP (168 atoms): 3,622 s on 32 vCPUs (Intel Xeon)."]}